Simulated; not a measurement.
{"formula": "CoInGaO4", "space_group": "Imma", "property": "a calculation that gave no result", "of": {"calculation": "magnetocrystalline anisotropy", "settings": {"functional": "r2SCAN", "self-consistent": false}}, "method": {"name": "magnetocrystalline anisotropy, for the crystal as relaxed in r²SCAN+U (U = 2.3 eV on Co)", "program": "dft"}, "notes": ["The remaining notes are on the crystal's structure and ground state.", "In our tests on oxides, the gap in r²SCAN with a U missed measured ones by 0.5 eV on average, and was about as often too wide as too narrow.", "r²SCAN+U can choose the wrong magnetic order, or give one to a crystal that really has none."], "structure": {"cell": {"a": 5.998, "b": 6.188, "c": 8.599}, "sites": [["Co", "4c", 0.25, 0.25, 0.25], ["In", "4a", 0, 0, 0], ["Ga", "4e", 0, 0.25, 0.6299], ["O", "8h", 0, 0.0053, 0.2506], ["O", "8i", 0.2498, 0.25, 0.0022]], "relaxed_in": "r²SCAN+U (U = 2.3 eV on Co)", "starting_structure": "a calculated one from the Alexandria database"}, "ground_state": {"method": "r²SCAN+U", "program": "dft", "energy_above_hull_meV_per_atom": 42, "magnetic_order": "antiferromagnetic"}, "notes_on_the_results": {"notes": ["The anisotropy is not settled, since the spins' response to spin–orbit coupling comes out unstable. An unstable response may be the method's fault, or the calculated collinear order may be no minimum."]}, "run_times": {"this_calculation": ["r²SCAN single point with force-theorem magnetic anisotropy, stopped by an error, 5 runs (28 atoms, spin-polarised): from 54 s (36 k-points) to 5.1 min (180 k-points) on 16 vCPUs (AMD EPYC), summing to 13 min.", "r²SCAN single point with force-theorem magnetic anisotropy (28 atoms, 36 k-points, spin-polarised): 66 s on 16 vCPUs (AMD EPYC).", "Together these used 3.8 vCPU-hours."]}}